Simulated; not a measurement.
{"formula": "K2Bi2SeS3", "space_group": "P1", "property": "effective masses", "method": {"name": "r²SCAN+rVV10 without spin–orbit coupling or phonons, as the bare bands' conductivity masses, averaged over each edge's carriers at 300 K", "program": "The DFT code and BoltzTraP2 26.3.1", "known_error": "Without spin–orbit coupling, masses in compounds of Tl, Pb, Bi, Po or At can be far off, and in our tests on two lead chalcogenides were about four times the measured ones or more."}, "notes": ["A carrier's mass is the harmonic mean over directions.", "The distance to the next band is the least at one k-point, among the states within 0.1 eV of the edge.", "Spin–orbit coupling on its heavy atoms can change the masses markedly.", "Coordinates of k are in the reciprocal axes of the conventional cell.", "The remaining notes are on the crystal's structure and ground state.", "Without spin–orbit coupling, the gap in r²SCAN+rVV10 of a compound of Pb, Bi or Po can be far wider than the real one, as it is in PbTe and Bi₂Te₃.", "With spin–orbit coupling a gap in r²SCAN+rVV10 is usually too narrow, so it needn't be nearer the real one than the gap without."], "structure": {"cell": {"a": 6.197, "b": 6.336, "c": 7.205, "alpha": 112.38, "beta": 111.41, "gamma": 91.6}, "sites": [["K", "1a", 0, 0, 0], ["K", "1a", 0.2658, 0.7408, 0.5107], ["Bi", "1a", 0.5369, 0.452, 0.9985], ["Bi", "1a", 0.7171, 0.2759, 0.4916], ["Se", "1a", 0.9629, 0.4887, 0.9726], ["S", "1a", 0.3214, 0.2494, 0.5295], ["S", "1a", 0.51, 0.0611, 0.0226], ["S", "1a", 0.7448, 0.6676, 0.4662]], "relaxed_in": "r²SCAN+rVV10", "starting_structure": "a calculated one from the Open Quantum Materials Database"}, "values": {"electron_mass_mₑ": 0.34, "electron_masses_by_direction_mₑ": {"at 9° from a": 0.13, "at 18° from [1−11]": 0.86, "at 21° from [111]": 3.4}, "electron_density_of_states_mass_mₑ": 0.75, "effective_density_of_conduction_states_at_300_K_per_cm3": 1.6e+19, "conduction_bottom_at": "zone-boundary point k = (0.5, 0.5, −0.5)", "distance_to_the_next_conduction_band_eV": 0.07, "hole_mass_mₑ": 1.5, "hole_masses_by_direction_mₑ": {"at 6° from a": 0.78, "at 6° from b": 2.2, "at 5° from the normal to the ab plane": 3.5}, "hole_density_of_states_mass_mₑ": 1.9, "effective_density_of_valence_states_at_300_K_per_cm3": 6.4e+19, "valence_top_at": "zone-boundary point k = (0.5, −0.5, 0)", "distance_to_the_next_valence_band_eV": 0.2}, "ground_state": {"method": "r²SCAN+rVV10", "program": "dft", "energy_above_hull_meV_per_atom": 57, "magnetic_order": "none"}, "run_times": {"this_property": ["r²SCAN+rVV10 single point with band energies, 5 runs (8 atoms, 48 k-points): from 6 s (bands at 148 k-points) to 19 s (bands at 281 k-points) on 16 vCPUs, summing to 61 s.", "BoltzTraP2, band interpolation and Boltzmann transport (8 atoms, 4 bands, 658 irreducible k-points): 9 s on 4 vCPUs (AMD EPYC).", "Together these used 17 vCPU-minutes."]}}